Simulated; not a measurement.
{"material": "amorphous Hf₀.₇Sn₀.₃O₂ on Si", "family": "amorphous insulators on silicon, germanium and other cubic channels", "design": {"channel": "Si", "host": "Hf", "guest": "Sn", "share": 0.3, "nitrogen": 0}, "what": "one periodic stack of amorphous Hf₀.₇Sn₀.₃O₂ and Si(001), with two interfaces", "formula": "Hf26Sn11O90Si88", "method": "A stack is periodic, with two abrupt interfaces on Si(001), and has no native oxide, interlayer, hydrogen or fixed charge. The insulator has just enough extra anions to take the electrons of the faces' cut bonds. The insulator was melted and quenched between the faces by the learned potential PET-MAD, with every mass set to 25 u, under restraints that keep the channel whole, its back bonds free of anions, the anions apart and the film unpolarised. Then r²SCAN relaxed it for up to about eight steps at one k-point, with the channel's inner planes held, and lined up the two sides by the potentials at their atoms. The insulator's edges are medians over 6 cells of the glass alone, which PET-MAD quenched and r²SCAN relaxed. They are from PBE0 with 1/ε∞ of exact exchange, in one snapshot of PET-MAD's zero-point and 300 K vibrations. The channel's edges are HSE06's at r²SCAN's lattice, with the valence edge raised as spin–orbit coupling raises r²SCAN's. The code is our DFT code, but for the channel's lattice and spin–orbit shift and the glass's ε∞, which are VASP's.", "check_against_measurements": {"summary": "This method failed its check, against internal photoemission from one group on 12 channels and photoemission from seven groups on silicon. Between channels, a change in the insulator's conduction edge over the channel's valence edge was 0.68 eV off (root mean square), where 0.5 was allowed and predicting no change gives 0.70. A change of insulator was 0.69 eV off for electrons, against 0.64, and 0.87 for holes, against 0.92. Without silica, both were about twice as far off as predicting no change. Against internal photoemission, the conduction edges of insulators other than silica lay 0.5 eV too low on silicon, on average, and 0.5 eV too high on germanium. Barriers for holes were 0.7 eV too high on average, and Al₂O₃'s and HfO₂'s on silicon 0.9 to 2.3 eV too high. Nine of the alloy channels weren't compared, SiGe among them. The channel's gap, which the barrier for electrons subtracts, is unchecked, as are the density, the permittivity and the bonds.", "properties": {}}, "caveats": ["The potential feels no long-range field, and it sets where the ions near the interface end up, and so the interface's dipole. Melting eight pairs again in r²SCAN moved their mean barriers by up to 0.7 eV, and the standard errors leave that out.", "A stack has a gap if r²SCAN gives it over 0.3 eV at its one k-point. The others are averaged in, and the mean is unsound if they are the majority.", "By our own rule, a cell is partly crystallised if its cations' strongest Bragg peak is over half a perfect crystal's. Glassy ones have 0.15 to 0.4 of it, and some lie between.", "The hybrid's gaps of these glasses can miss those of real films by about 2 eV either way. Silica's is 9.9 eV against a measured 8.9 (Afanas'ev and Stesmans, 2000)."], "against_photoemission": "This very pair wasn't compared. In the check's HfO₂ on Si, the insulator's conduction edge over the channel's valence edge is 0.65 eV below the median of 3 series of measurements (whose values span 0.1 eV), and the barrier for holes is 1.12 eV above the median of 6 series of measurements (whose values span 0.6 eV). In the check's Hf₀.₇Si₀.₃O₂ on Si, the insulator's conduction edge over the channel's valence edge is 0.37 eV below the median of 2 series of measurements (whose values span 0.5 eV), and the barrier for holes is 1.20 eV above the median of 2 series of measurements (whose values span 0.6 eV). In the check's Hf₀.₉Si₀.₁O₂ on Si, the insulator's conduction edge over the channel's valence edge is 0.25 eV below one group's measured value, and the barrier for holes is 0.63 eV above one group's measured value. This design may miss by another amount.", "this_stack": {"electron_barrier_ev": 0.843, "hole_barrier_ev": 3.008, "r2scan_gap_at_one_k_point_ev": 0.382}, "mean_of_all_stacks": {"electron_barrier_ev": 1.058, "hole_barrier_ev": 2.794, "percent_with_a_gap": 60.0}, "partly_crystallised": false, "strongest_bragg_peak_of_the_cations": 0.185, "mean_atom_of_the_channel_faces": {"bonds_to_insulator_anions": 2.0, "bonds_to_insulator_cations": 0.0, "bonds_along_the_face": 0.0, "share_with_under_four_bonds": 0.0}, "largest_force_left_ev_angstrom": 0.066, "quench_ps": 13.8, "structure_from_learned_potential": {"lattice_angstrom": [[10.88, 0.0, 0.0], [0.0, 10.88, 0.0], [0.0, 0.0, 30.509]], "sites_fractional": [["Si", 0.9889, 0.9726, 0.4474], ["Si", 0.2771, 0.2793, 0.4454], ["Si", 0.9739, 0.4697, 0.4484], ["Si", 0.267, 0.7813, 0.4481], ["Si", 0.4916, 0.9753, 0.4531], ["Si", 0.7783, 0.2616, 0.4473], ["Si", 0.4802, 0.4884, 0.4412], ["Si", 0.7715, 0.7712, 0.4494], ["Si", 0.128, 0.3769, 0.4021], ["Si", 0.3851, 0.1249, 0.4056], ["Si", 0.1291, 0.8774, 0.3991], ["Si", 0.3684, 0.632, 0.401], ["Si", 0.6229, 0.3664, 0.4027], ["Si", 0.8801, 0.1164, 0.4029], ["Si", 0.6271, 0.8736, 0.4034], ["Si", 0.8767, 0.6264, 0.4047], ["Si", 0.0016, 0.2483, 0.3579], ["Si", 0.255, 0.0066, 0.3577], ["Si", 0.001, 0.7483, 0.3576], ["Si", 0.2478, 0.5033, 0.3568], ["Si", 0.5007, 0.2462, 0.357], ["Si", 0.7493, 0.999, 0.3578], ["Si", 0.5009, 0.7517, 0.3575], ["Si", 0.749, 0.4998, 0.359], ["Si", 0.125, 0.125, 0.312], ["Si", 0.375, 0.375, 0.312], ["Si", 0.125, 0.625, 0.312], ["Si", 0.375, 0.875, 0.312], ["Si", 0.625, 0.125, 0.312], ["Si", 0.875, 0.375, 0.312], ["Si", 0.625, 0.625, 0.312], ["Si", 0.875, 0.875, 0.312], ["Si", 0.0, 0.0, 0.2675], ["Si", 0.25, 0.25, 0.2675], ["Si", 0.0, 0.5, 0.2675], ["Si", 0.25, 0.75, 0.2675], ["Si", 0.5, 0.0, 0.2675], ["Si", 0.75, 0.25, 0.2675], ["Si", 0.5, 0.5, 0.2675], ["Si", 0.75, 0.75, 0.2675], ["Si", 0.125, 0.375, 0.2229], ["Si", 0.375, 0.125, 0.2229], ["Si", 0.125, 0.875, 0.2229], ["Si", 0.375, 0.625, 0.2229], ["Si", 0.625, 0.375, 0.2229], ["Si", 0.875, 0.125, 0.2229], ["Si", 0.625, 0.875, 0.2229], ["Si", 0.875, 0.625, 0.2229], ["Si", 0.0, 0.25, 0.1783], ["Si", 0.25, 0.0, 0.1783], ["Si", 0.0, 0.75, 0.1783], ["Si", 0.25, 0.5, 0.1783], ["Si", 0.5, 0.25, 0.1783], ["Si", 0.75, 0.0, 0.1783], ["Si", 0.5, 0.75, 0.1783], ["Si", 0.75, 0.5, 0.1783], ["Si", 0.125, 0.125, 0.1337], ["Si", 0.375, 0.375, 0.1337], ["Si", 0.125, 0.625, 0.1337], ["Si", 0.375, 0.875, 0.1337], ["Si", 0.625, 0.125, 0.1337], ["Si", 0.875, 0.375, 0.1337], ["Si", 0.625, 0.625, 0.1337], ["Si", 0.875, 0.875, 0.1337], ["Si", 0.9989, 0.0001, 0.0871], ["Si", 0.249, 0.2523, 0.0872], ["Si", 0.0026, 0.5011, 0.0859], ["Si", 0.2512, 0.7502, 0.0906], ["Si", 0.5033, 0.9988, 0.0904], ["Si", 0.752, 0.2476, 0.0898], ["Si", 0.5013, 0.4994, 0.0877], ["Si", 0.7529, 0.7498, 0.0862], ["Si", 0.1265, 0.3734, 0.0385], ["Si", 0.3849, 0.1278, 0.0468], ["Si", 0.1344, 0.877, 0.0452], ["Si", 0.3763, 0.6318, 0.0448], ["Si", 0.6342, 0.3749, 0.045], ["Si", 0.8702, 0.1247, 0.0422], ["Si", 0.6254, 0.8796, 0.0433], ["Si", 0.8836, 0.6331, 0.0387], ["Si", 0.9732, 0.2626, 0.9952], ["Si", 0.2803, 0.987, 0.0026], ["Si", 0.0376, 0.7463, 0.9941], ["Si", 0.2364, 0.5315, 0.9985], ["Si", 0.5234, 0.2355, 0.0008], ["Si", 0.7224, 0.0241, 0.9954], ["Si", 0.48, 0.7763, 0.9995], ["Si", 0.7753, 0.4791, 0.9985], ["O", 0.9671, 0.4595, 0.5014], ["O", 0.587, 0.5054, 0.7133], ["O", 0.9807, 0.7351, 0.5524], ["O", 0.1088, 0.5989, 0.7606], ["O", 0.7049, 0.5319, 0.957], ["Hf", 0.6106, 0.6369, 0.5359], ["O", 0.9917, 0.6555, 0.8956], ["O", 0.552, 0.0038, 0.5005], ["O", 0.2, 0.7682, 0.585], ["O", 0.1637, 0.83, 0.7171], ["O", 0.4582, 0.3071, 0.9616], ["Hf", 0.8741, 0.597, 0.8481], ["O", 0.2132, 0.2249, 0.4884], ["O", 0.5958, 0.3869, 0.6275], ["Hf", 0.468, 0.3924, 0.7467], ["O", 0.4546, 0.2536, 0.5209], ["Sn", 0.293, 0.2025, 0.5469], ["Hf", 0.715, 0.7693, 0.7354], ["Hf", 0.9212, 0.3891, 0.6521], ["O", 0.7226, 0.5015, 0.8684], ["Hf", 0.0976, 0.8607, 0.5389], ["O", 0.2162, 0.5399, 0.5898], ["O", 0.6055, 0.7516, 0.6821], ["O", 0.3753, 0.8788, 0.9862], ["O", 0.0089, 0.4509, 0.8611], ["O", 0.9363, 0.9377, 0.8648], ["O", 0.1151, 0.854, 0.7998], ["O", 0.1786, 0.0497, 0.6675], ["Hf", 0.5431, 0.8335, 0.8144], ["Sn", 0.1712, 0.8697, 0.6494], ["O", 0.1199, 0.6212, 0.9787], ["O", 0.1129, 0.2776, 0.667], ["O", 0.641, 0.3855, 0.7763], ["Hf", 0.0511, 0.6328, 0.6008], ["O", 0.4552, 0.2245, 0.7892], ["O", 0.6946, 0.4423, 0.5456], ["Sn", 0.7668, 0.915, 0.8886], ["O", 0.6122, 0.971, 0.859], ["O", 0.858, 0.4568, 0.7978], ["Hf", 0.9906, 0.3197, 0.815], ["O", 0.035, 0.7469, 0.6509], ["O", 0.8975, 0.2548, 0.6035], ["O", 0.1784, 0.3365, 0.9252], ["Sn", 0.5029, 0.9787, 0.5642], ["O", 0.9327, 0.4882, 0.5934], ["O", 0.7506, 0.734, 0.8839], ["O", 0.7713, 0.9633, 0.9502], ["O", 0.0048, 0.1844, 0.9517], ["O", 0.8482, 0.64, 0.7323], ["O", 0.2977, 0.5157, 0.9499], ["Hf", 0.1522, 0.1556, 0.9134], ["Hf", 0.8614, 0.3696, 0.5458], ["Hf", 0.3609, 0.6682, 0.5899], ["Hf", 0.1345, 0.5246, 0.9034], ["O", 0.3741, 0.7623, 0.7939], ["Sn", 0.5078, 0.8991, 0.6584], ["O", 0.0709, 0.9677, 0.5961], ["O", 0.6449, 0.6986, 0.7885], ["O", 0.8792, 0.3769, 0.9827], ["Hf", 0.7721, 0.4622, 0.7338], ["O", 0.7715, 0.2802, 0.6895], ["O", 0.9502, 0.1063, 0.684], ["Hf", 0.4712, 0.1324, 0.8462], ["O", 0.538, 0.721, 0.9558], ["O", 0.4802, 0.7779, 0.5531], ["O", 0.3605, 0.3074, 0.6005], ["Hf", 0.0495, 0.1368, 0.6207], ["O", 0.3796, 0.8767, 0.458], ["O", 0.6315, 0.9207, 0.7605], ["O", 0.1676, 0.9797, 0.8759], ["O", 0.8793, 0.8731, 0.4557], ["Hf", 0.3656, 0.6079, 0.84], ["Hf", 0.2718, 0.4247, 0.6387], ["Hf", 0.1273, 0.4552, 0.7251], ["O", 0.1219, 0.3037, 0.7639], ["O", 0.9161, 0.7278, 0.8085], ["Hf", 0.0062, 0.7479, 0.7522], ["O", 0.7245, 0.7324, 0.497], ["O", 0.6964, 0.1453, 0.7678], ["O", 0.3053, 0.4172, 0.7059], ["O", 0.5855, 0.1622, 0.5936], ["O", 0.4327, 0.9917, 0.8011], ["Sn", 0.6262, 0.2182, 0.6552], ["O", 0.3678, 0.3961, 0.4553], ["O", 0.4102, 0.5576, 0.6417], ["O", 0.4791, 0.4975, 0.8858], ["O", 0.9657, 0.1123, 0.7699], ["O", 0.4621, 0.5309, 0.5579], ["O", 0.1341, 0.2286, 0.576], ["O", 0.2315, 0.0606, 0.9609], ["O", 0.6208, 0.1304, 0.9828], ["Sn", 0.0833, 0.8184, 0.8879], ["O", 0.2172, 0.688, 0.8779], ["Sn", 0.0682, 0.0259, 0.8187], ["O", 0.6532, 0.0465, 0.686], ["Hf", 0.814, 0.0662, 0.7277], ["O", 0.0329, 0.8361, 0.9517], ["O", 0.5523, 0.5623, 0.4776], ["Hf", 0.6094, 0.5656, 0.6496], ["O", 0.0506, 0.9935, 0.4946], ["O", 0.9463, 0.4001, 0.7196], ["O", 0.4992, 0.2333, 0.7037], ["O", 0.2028, 0.0609, 0.7678], ["O", 0.3383, 0.1934, 0.8845], ["Hf", 0.612, 0.6165, 0.9086], ["Hf", 0.5313, 0.088, 0.747], ["O", 0.8456, 0.2389, 0.8386], ["Sn", 0.531, 0.3521, 0.5668], ["O", 0.3503, 0.8044, 0.6427], ["Hf", 0.1028, 0.1517, 0.7199], ["O", 0.8701, 0.3724, 0.4315], ["O", 0.0922, 0.5021, 0.6602], ["O", 0.5018, 0.7189, 0.8645], ["O", 0.2606, 0.4626, 0.8619], ["O", 0.7859, 0.5093, 0.6651], ["O", 0.1956, 0.7593, 0.4934], ["O", 0.3265, 0.0254, 0.5593], ["O", 0.6614, 0.6563, 0.5979], ["O", 0.5884, 0.2458, 0.8702], ["Hf", 0.7031, 0.3444, 0.835], ["O", 0.3975, 0.505, 0.789], ["Sn", 0.2849, 0.8947, 0.761], ["Sn", 0.3652, 0.3687, 0.9108], ["O", 0.4161, 0.957, 0.7144], ["O", 0.8677, 0.8864, 0.7333], ["O", 0.0846, 0.1886, 0.8499], ["O", 0.7966, 0.2475, 0.4995]]}, "structure_after_r2scan": {"lattice_angstrom": [[10.88, 0.0, 0.0], [0.0, 10.88, 0.0], [0.0, 0.0, 30.509]], "sites_fractional": [["Si", 0.985, 0.9731, 0.4475], ["Si", 0.2728, 0.2799, 0.4468], ["Si", 0.9697, 0.4672, 0.4491], ["Si", 0.2633, 0.7818, 0.4484], ["Si", 0.4876, 0.9752, 0.4536], ["Si", 0.7737, 0.261, 0.4461], ["Si", 0.4766, 0.4868, 0.4416], ["Si", 0.769, 0.7711, 0.4497], ["Si", 0.1255, 0.377, 0.4022], ["Si", 0.3813, 0.1254, 0.4065], ["Si", 0.1261, 0.8778, 0.399], ["Si", 0.3655, 0.6326, 0.4012], ["Si", 0.6199, 0.3681, 0.4018], ["Si", 0.8783, 0.1161, 0.402], ["Si", 0.6247, 0.874, 0.4037], ["Si", 0.8744, 0.6261, 0.4048], ["Si", 0.0008, 0.2482, 0.3581], ["Si", 0.2545, 0.0057, 0.3583], ["Si", 0.9995, 0.7474, 0.3579], ["Si", 0.247, 0.5027, 0.3572], ["Si", 0.4986, 0.2451, 0.3574], ["Si", 0.748, 0.9976, 0.3578], ["Si", 0.4993, 0.751, 0.3581], ["Si", 0.7482, 0.4995, 0.3591], ["Si", 0.125, 0.125, 0.312], ["Si", 0.375, 0.375, 0.312], ["Si", 0.125, 0.625, 0.312], ["Si", 0.375, 0.875, 0.312], ["Si", 0.625, 0.125, 0.312], ["Si", 0.875, 0.375, 0.312], ["Si", 0.625, 0.625, 0.312], ["Si", 0.875, 0.875, 0.312], ["Si", 0.0, 0.0, 0.2675], ["Si", 0.25, 0.25, 0.2675], ["Si", 0.0, 0.5, 0.2675], ["Si", 0.25, 0.75, 0.2675], ["Si", 0.5, 0.0, 0.2675], ["Si", 0.75, 0.25, 0.2675], ["Si", 0.5, 0.5, 0.2675], ["Si", 0.75, 0.75, 0.2675], ["Si", 0.125, 0.375, 0.2229], ["Si", 0.375, 0.125, 0.2229], ["Si", 0.125, 0.875, 0.2229], ["Si", 0.375, 0.625, 0.2229], ["Si", 0.625, 0.375, 0.2229], ["Si", 0.875, 0.125, 0.2229], ["Si", 0.625, 0.875, 0.2229], ["Si", 0.875, 0.625, 0.2229], ["Si", 0.0, 0.25, 0.1783], ["Si", 0.25, 0.0, 0.1783], ["Si", 0.0, 0.75, 0.1783], ["Si", 0.25, 0.5, 0.1783], ["Si", 0.5, 0.25, 0.1783], ["Si", 0.75, 0.0, 0.1783], ["Si", 0.5, 0.75, 0.1783], ["Si", 0.75, 0.5, 0.1783], ["Si", 0.125, 0.125, 0.1337], ["Si", 0.375, 0.375, 0.1337], ["Si", 0.125, 0.625, 0.1337], ["Si", 0.375, 0.875, 0.1337], ["Si", 0.625, 0.125, 0.1337], ["Si", 0.875, 0.375, 0.1337], ["Si", 0.625, 0.625, 0.1337], ["Si", 0.875, 0.875, 0.1337], ["Si", 0.9984, 0.0001, 0.0877], ["Si", 0.2483, 0.2517, 0.0877], ["Si", 0.001, 0.5007, 0.0864], ["Si", 0.251, 0.75, 0.0911], ["Si", 0.5022, 0.9991, 0.0905], ["Si", 0.7504, 0.2477, 0.0899], ["Si", 0.5011, 0.499, 0.0881], ["Si", 0.7513, 0.7498, 0.0869], ["Si", 0.1228, 0.3703, 0.0392], ["Si", 0.3808, 0.1262, 0.0467], ["Si", 0.1323, 0.8756, 0.046], ["Si", 0.375, 0.6297, 0.0453], ["Si", 0.6303, 0.3734, 0.0448], ["Si", 0.8675, 0.1219, 0.0426], ["Si", 0.6226, 0.8765, 0.0435], ["Si", 0.8773, 0.6296, 0.0395], ["Si", 0.968, 0.2612, 0.9964], ["Si", 0.278, 0.9827, 0.0035], ["Si", 0.0312, 0.7412, 0.9982], ["Si", 0.2314, 0.5288, 0.0012], ["Si", 0.52, 0.2327, 0.0016], ["Si", 0.7182, 0.0221, 0.9971], ["Si", 0.4767, 0.7734, 0.0003], ["Si", 0.7711, 0.4762, 0.9988], ["O", 0.9611, 0.4554, 0.502], ["O", 0.5802, 0.5126, 0.7147], ["O", 0.9757, 0.728, 0.5499], ["O", 0.1031, 0.5829, 0.7579], ["O", 0.6991, 0.5262, 0.9567], ["Hf", 0.6052, 0.6376, 0.5359], ["O", 0.9785, 0.6448, 0.9005], ["O", 0.5479, 0.0031, 0.5012], ["O", 0.1924, 0.7706, 0.5845], ["O", 0.1534, 0.8191, 0.7159], ["O", 0.4543, 0.3022, 0.9616], ["Hf", 0.8647, 0.5838, 0.8517], ["O", 0.2038, 0.2299, 0.4898], ["O", 0.576, 0.3851, 0.6288], ["Hf", 0.4598, 0.392, 0.7474], ["O", 0.4431, 0.2479, 0.5223], ["Sn", 0.2793, 0.1995, 0.5482], ["Hf", 0.6985, 0.7488, 0.736], ["Hf", 0.9105, 0.3845, 0.651], ["O", 0.7089, 0.4902, 0.8681], ["Hf", 0.0883, 0.8588, 0.5383], ["O", 0.2136, 0.5426, 0.5872], ["O", 0.5946, 0.75, 0.6803], ["O", 0.3738, 0.8765, 0.9862], ["O", 0.9976, 0.4424, 0.865], ["O", 0.9244, 0.9225, 0.8657], ["O", 0.1058, 0.8425, 0.7982], ["O", 0.156, 0.0398, 0.6681], ["Hf", 0.5331, 0.8281, 0.8157], ["Sn", 0.1572, 0.8614, 0.6489], ["O", 0.1151, 0.6183, 0.9812], ["O", 0.0678, 0.2574, 0.6702], ["O", 0.6309, 0.3772, 0.7758], ["Hf", 0.0448, 0.6241, 0.5976], ["O", 0.441, 0.2225, 0.7887], ["O", 0.6864, 0.4353, 0.5469], ["Sn", 0.7557, 0.906, 0.891], ["O", 0.6059, 0.9619, 0.8593], ["O", 0.8502, 0.4414, 0.7989], ["Hf", 0.9837, 0.3116, 0.8195], ["O", 0.0285, 0.7306, 0.6492], ["O", 0.8785, 0.2476, 0.6022], ["O", 0.1689, 0.329, 0.9269], ["Sn", 0.4959, 0.9811, 0.5643], ["O", 0.9265, 0.4806, 0.5923], ["O", 0.7406, 0.7249, 0.8848], ["O", 0.766, 0.9596, 0.9514], ["O", 0.9978, 0.1799, 0.953], ["O", 0.8347, 0.6254, 0.7357], ["O", 0.2891, 0.5097, 0.9519], ["Hf", 0.1429, 0.1474, 0.9151], ["Hf", 0.8522, 0.3619, 0.5453], ["Hf", 0.3538, 0.6744, 0.5885], ["Hf", 0.1243, 0.5179, 0.9073], ["O", 0.3637, 0.7588, 0.7943], ["Sn", 0.4994, 0.8992, 0.6593], ["O", 0.052, 0.9573, 0.5967], ["O", 0.6321, 0.6918, 0.7911], ["O", 0.8768, 0.3763, 0.9824], ["Hf", 0.7628, 0.4511, 0.7336], ["O", 0.7615, 0.2856, 0.6873], ["O", 0.9189, 0.0771, 0.6862], ["Hf", 0.4565, 0.1297, 0.846], ["O", 0.5329, 0.7164, 0.9562], ["O", 0.4748, 0.7782, 0.5517], ["O", 0.3471, 0.3074, 0.5999], ["Hf", 0.0249, 0.1262, 0.6215], ["O", 0.3761, 0.8763, 0.4585], ["O", 0.6292, 0.9135, 0.7585], ["O", 0.1549, 0.966, 0.8777], ["O", 0.8763, 0.8733, 0.4567], ["Hf", 0.3518, 0.6029, 0.8416], ["Hf", 0.2756, 0.4351, 0.6381], ["Hf", 0.1181, 0.4366, 0.7238], ["O", 0.0937, 0.2869, 0.7633], ["O", 0.918, 0.7067, 0.8114], ["Hf", 0.9971, 0.7312, 0.7539], ["O", 0.7204, 0.7309, 0.497], ["O", 0.6826, 0.1376, 0.7686], ["O", 0.2984, 0.4048, 0.7048], ["O", 0.5763, 0.1616, 0.5939], ["O", 0.4264, 0.9878, 0.801], ["Sn", 0.618, 0.2165, 0.6554], ["O", 0.3656, 0.3947, 0.4566], ["O", 0.4032, 0.5685, 0.6418], ["O", 0.4652, 0.4929, 0.8869], ["O", 0.9465, 0.0786, 0.7719], ["O", 0.4564, 0.5309, 0.5589], ["O", 0.1202, 0.2136, 0.5785], ["O", 0.2257, 0.053, 0.9612], ["O", 0.6176, 0.1282, 0.9834], ["Sn", 0.0684, 0.8083, 0.8928], ["O", 0.2026, 0.6811, 0.8798], ["Sn", 0.0578, 0.01, 0.8207], ["O", 0.634, 0.0409, 0.685], ["Hf", 0.7944, 0.0326, 0.7328], ["O", 0.0204, 0.8305, 0.9554], ["O", 0.5483, 0.5578, 0.4788], ["Hf", 0.6051, 0.5648, 0.649], ["O", 0.0466, 0.9955, 0.4948], ["O", 0.9362, 0.4079, 0.7169], ["O", 0.4929, 0.2329, 0.7043], ["O", 0.1891, 0.0511, 0.7682], ["O", 0.3272, 0.19, 0.8852], ["Hf", 0.6011, 0.6082, 0.9095], ["Hf", 0.5179, 0.0862, 0.7472], ["O", 0.8389, 0.227, 0.8403], ["Sn", 0.5204, 0.351, 0.5665], ["O", 0.342, 0.8088, 0.6415], ["Hf", 0.0727, 0.1303, 0.7211], ["O", 0.8678, 0.3701, 0.4312], ["O", 0.0959, 0.4839, 0.6575], ["O", 0.4892, 0.714, 0.865], ["O", 0.2483, 0.4579, 0.8639], ["O", 0.7769, 0.5107, 0.664], ["O", 0.1922, 0.7586, 0.4938], ["O", 0.3184, 0.023, 0.559], ["O", 0.6568, 0.657, 0.5976], ["O", 0.5785, 0.2376, 0.8687], ["Hf", 0.6964, 0.3334, 0.8341], ["O", 0.3854, 0.4994, 0.79], ["Sn", 0.272, 0.8867, 0.7603], ["Sn", 0.3543, 0.3636, 0.913], ["O", 0.4056, 0.9517, 0.7149], ["O", 0.855, 0.8575, 0.7348], ["O", 0.0773, 0.1742, 0.8506], ["O", 0.7883, 0.2437, 0.4984]]}, "definitions": "The barrier for holes is the channel's valence edge less the insulator's, and that for electrons is the insulator's conduction edge less the channel's. By our own rule, the glass's valence edge passes over one filled level for every 20 anions, which in oxides usually puts it 0.2 to 0.7 eV under the highest, and with nitrogen can put it further. Its conduction edge passes over up to as many empty levels that are spread over fewer than ten atoms.", "run_times": ["r²SCAN and HSE06 on the channel's crystal in our DFT code (8 atoms): 26 s on 16 vCPUs (Intel Xeon).", "melt, quench and vibrations of the glass with PET-MAD, 6 runs (102 atoms): 1,607 to 2,035 s each on 4 vCPUs (AMD EPYC).", "r²SCAN relaxation of the glass in our DFT code, 6 runs (102 atoms): 215 to 489 s each on 16 vCPUs (AMD EPYC, Intel Xeon).", "levels of the glass in our DFT code, once with HSE06 and twice with dielectric-dependent PBE0, 6 runs (102 atoms): 404 to 1,233 s each on 16 vCPUs (AMD EPYC, Intel Xeon).", "melt and quench of the insulator on the channel with PET-MAD, 10 runs (215 atoms): 944 to 1,228 s each on 16 vCPUs (AMD EPYC).", "r²SCAN relaxation of the stack in our DFT code, 10 runs (215 atoms): 162 to 614 s each on 16 vCPUs (AMD EPYC, Intel Xeon)."]}